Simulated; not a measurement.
{"material": "amorphous Al₂Hf₂O₇ on AlGaAs₂", "family": "amorphous insulators on silicon, germanium and other cubic channels", "design": {"channel": "AlGaAs2", "host": "Hf", "guest": "Al", "share": 0.5, "nitrogen": 0}, "what": "one cell of amorphous Al₂Hf₂O₇", "formula": "Al20Hf20O70", "method": "Quenched from the melt with the learned potential PET-MAD, which also gave the vibrations, and relaxed with its cell in r²SCAN (our DFT code). The gap with vibrations is from one snapshot, so its difference from the gap at rest is noisy. A gap is at Γ. It passes over one filled level for every 20 anions, and up to as many empty ones that are spread over fewer than ten atoms. The optical permittivity is from r²SCAN in VASP.", "check_against_measurements": {"summary": "This method failed its check, against internal photoemission from one group on 12 channels and photoemission from seven groups on silicon. Between channels, a change in the insulator's conduction edge over the channel's valence edge was 0.68 eV off (root mean square), where 0.5 was allowed and predicting no change gives 0.70. A change of insulator was 0.69 eV off for electrons, against 0.64, and 0.87 for holes, against 0.92. Without silica, both were about twice as far off as predicting no change. Against internal photoemission, the conduction edges of insulators other than silica lay 0.5 eV too low on silicon, on average, and 0.5 eV too high on germanium. Barriers for holes were 0.7 eV too high on average, and Al₂O₃'s and HfO₂'s on silicon 0.9 to 2.3 eV too high. Nine of the alloy channels weren't compared, SiGe among them. The channel's gap, which the barrier for electrons subtracts, is unchecked, as are the density, the permittivity and the bonds.", "properties": {}}, "caveats": ["By our own rule, a cell is partly crystallised if its cations' strongest Bragg peak is over half a perfect crystal's. Glassy ones have 0.15 to 0.4 of it, and some lie between.", "The hybrid's gaps of these glasses can miss those of real films by about 2 eV either way. Silica's is 9.9 eV against a measured 8.9 (Afanas'ev and Stesmans, 2000)."], "quench_ps": 14.1, "partly_crystallised": false, "density_g_cm3": 6.35, "optical_permittivity_zz": 3.397, "gap_ev": {"r2scan": 4.904, "hse06": 5.975, "dielectric_dependent_pbe0": 7.151, "dielectric_dependent_pbe0_with_vibrations": 6.899}, "cations": {"Al": {"anions_around": 4.55, "median_bond_angstrom": 1.807}, "Hf": {"anions_around": 6.3, "median_bond_angstrom": 2.112}}, "largest_force_left_ev_angstrom": 0.035, "structure_from_learned_potential": {"lattice_angstrom": [[11.104, 0.0, 0.0], [0.0, 11.104, 0.0], [0.0, 0.0, 11.104]], "sites_fractional": [["Al", 0.8036, 0.0852, 0.2754], ["O", 0.5436, 0.5165, 0.6985], ["O", 0.5083, 0.0862, 0.8491], ["Al", 0.7597, 0.2587, 0.68], ["O", 0.274, 0.4032, 0.3376], ["O", 0.5538, 0.6606, 0.4867], ["O", 0.6105, 0.8568, 0.0518], ["Hf", 0.3817, 0.7162, 0.4901], ["O", 0.6642, 0.7559, 0.2496], ["O", 0.1622, 0.3473, 0.5446], ["O", 0.4735, 0.36, 0.8904], ["O", 0.0439, 0.3158, 0.2139], ["O", 0.7717, 0.0911, 0.4333], ["O", 0.5077, 0.265, 0.3025], ["Hf", 0.2378, 0.9354, 0.6147], ["Al", 0.8737, 0.0213, 0.9708], ["Hf", 0.1618, 0.4994, 0.4354], ["O", 0.6373, 0.7748, 0.7853], ["Al", 0.3905, 0.3559, 0.2422], ["Hf", 0.34, 0.2788, 0.0049], ["O", 0.3737, 0.0288, 0.6833], ["Al", 0.6924, 0.7278, 0.0981], ["Al", 0.5153, 0.113, 0.6817], ["O", 0.7939, 0.2704, 0.8325], ["Hf", 0.2039, 0.6062, 0.7093], ["O", 0.1123, 0.8339, 0.2219], ["O", 0.7337, 0.5424, 0.3882], ["O", 0.0525, 0.5621, 0.6254], ["O", 0.5281, 0.3781, 0.4982], ["Hf", 0.987, 0.7351, 0.9563], ["Hf", 0.5587, 0.9089, 0.2338], ["O", 0.1871, 0.6959, 0.8683], ["O", 0.2983, 0.4749, 0.7631], ["O", 0.7963, 0.4024, 0.6124], ["Al", 0.9467, 0.2653, 0.8597], ["Al", 0.785, 0.5205, 0.0054], ["O", 0.5235, 0.2094, 0.0653], ["Hf", 0.9837, 0.3116, 0.5615], ["O", 0.6022, 0.8929, 0.4121], ["O", 0.609, 0.2435, 0.7161], ["O", 0.9381, 0.7167, 0.7784], ["Hf", 0.6279, 0.2341, 0.911], ["Al", 0.9082, 0.2609, 0.1446], ["O", 0.9807, 0.906, 0.0321], ["O", 0.5422, 0.1152, 0.5201], ["Al", 0.4673, 0.237, 0.4578], ["Al", 0.1765, 0.6882, 0.2029], ["Hf", 0.3466, 0.7222, 0.949], ["Hf", 0.8105, 0.8267, 0.7044], ["O", 0.9587, 0.312, 0.0055], ["Al", 0.0163, 0.9627, 0.1842], ["O", 0.2666, 0.7164, 0.3481], ["O", 0.2804, 0.1416, 0.9189], ["Hf", 0.8965, 0.5441, 0.3094], ["Hf", 0.7253, 0.7397, 0.4245], ["Al", 0.2516, 0.2241, 0.5935], ["O", 0.7709, 0.2456, 0.2263], ["Hf", 0.2393, 0.9135, 0.325], ["O", 0.8869, 0.7124, 0.3493], ["O", 0.389, 0.2636, 0.6595], ["O", 0.0845, 0.6435, 0.0735], ["O", 0.4135, 0.883, 0.9022], ["O", 0.7414, 0.5506, 0.8444], ["O", 0.4844, 0.6071, 0.9131], ["O", 0.4316, 0.4366, 0.118], ["O", 0.8328, 0.6964, 0.036], ["O", 0.1407, 0.1249, 0.6512], ["O", 0.31, 0.7061, 0.1139], ["O", 0.9676, 0.946, 0.6697], ["O", 0.6468, 0.9922, 0.6805], ["O", 0.9766, 0.1083, 0.8728], ["O", 0.6532, 0.0569, 0.2215], ["Hf", 0.6162, 0.9367, 0.8821], ["O", 0.0935, 0.5618, 0.2737], ["O", 0.6787, 0.3846, 0.0047], ["Hf", 0.8959, 0.5381, 0.7354], ["Hf", 0.9415, 0.0235, 0.4962], ["O", 0.9931, 0.3608, 0.7419], ["O", 0.6444, 0.584, 0.0732], ["O", 0.9081, 0.0956, 0.1261], ["O", 0.3526, 0.8951, 0.4749], ["O", 0.023, 0.1816, 0.4309], ["O", 0.7975, 0.8829, 0.5279], ["O", 0.1429, 0.0559, 0.241], ["O", 0.8089, 0.9067, 0.8694], ["O", 0.2049, 0.3974, 1.0], ["O", 0.9163, 0.9734, 0.3117], ["O", 0.7753, 0.6533, 0.6145], ["Al", 0.4338, 0.3994, 0.7367], ["Al", 0.6122, 0.2116, 0.195], ["O", 0.1213, 0.9475, 0.4719], ["O", 0.2976, 0.2402, 0.1788], ["O", 0.2917, 0.762, 0.6499], ["O", 0.8775, 0.1718, 0.6178], ["Al", 0.5398, 0.4787, 0.0133], ["O", 0.1888, 0.9475, 0.7975], ["Al", 0.6612, 0.0037, 0.5138], ["Al", 0.3403, 0.0171, 0.8457], ["Hf", 0.1677, 0.219, 0.3087], ["Al", 0.6046, 0.6212, 0.8032], ["O", 0.3888, 0.9414, 0.232], ["O", 0.307, 0.184, 0.4452], ["O", 0.9774, 0.4404, 0.4341], ["O", 0.7184, 0.0804, 0.9633], ["Al", 0.0621, 0.037, 0.763], ["O", 0.8729, 0.4779, 0.1428], ["O", 0.9545, 0.5304, 0.9195], ["Hf", 0.6417, 0.4987, 0.5398], ["Hf", 0.0587, 0.4598, 0.0682], ["O", 0.2904, 0.5682, 0.5392]]}, "structure_after_r2scan": {"lattice_angstrom": [[10.794, 0.019, 0.019], [0.019, 11.18, 0.04], [0.019, 0.04, 11.332]], "sites_fractional": [["Al", 0.8024, 0.0849, 0.2789], ["O", 0.5475, 0.511, 0.6999], ["O", 0.5049, 0.0867, 0.849], ["Al", 0.7588, 0.2589, 0.683], ["O", 0.274, 0.3996, 0.3406], ["O", 0.5581, 0.6627, 0.4916], ["O", 0.6088, 0.8559, 0.0497], ["Hf", 0.3855, 0.7277, 0.4889], ["O", 0.6655, 0.7552, 0.2456], ["O", 0.164, 0.346, 0.5485], ["O", 0.4696, 0.3573, 0.8926], ["O", 0.0443, 0.3181, 0.2108], ["O", 0.7662, 0.0865, 0.4327], ["O", 0.5099, 0.2662, 0.3002], ["Hf", 0.2318, 0.9371, 0.615], ["Al", 0.8761, 0.0174, 0.9696], ["Hf", 0.1636, 0.4967, 0.4423], ["O", 0.6372, 0.7717, 0.787], ["Al", 0.3887, 0.3568, 0.2405], ["Hf", 0.3385, 0.2692, 0.0083], ["O", 0.3676, 0.0322, 0.6846], ["Al", 0.6897, 0.7255, 0.0959], ["Al", 0.5109, 0.1162, 0.6827], ["O", 0.7943, 0.2716, 0.8319], ["Hf", 0.2038, 0.6131, 0.7069], ["O", 0.1167, 0.8381, 0.222], ["O", 0.7373, 0.5453, 0.3924], ["O", 0.0523, 0.5601, 0.6241], ["O", 0.5301, 0.3758, 0.4979], ["Hf", 0.9938, 0.7326, 0.9564], ["Hf", 0.5577, 0.9096, 0.2279], ["O", 0.1875, 0.6947, 0.87], ["O", 0.3, 0.4826, 0.756], ["O", 0.7973, 0.3998, 0.6133], ["Al", 0.9505, 0.2659, 0.8611], ["Al", 0.7842, 0.521, 0.0083], ["O", 0.5228, 0.2066, 0.0649], ["Hf", 0.9816, 0.3099, 0.5622], ["O", 0.5966, 0.8927, 0.4056], ["O", 0.6058, 0.2436, 0.7201], ["O", 0.9441, 0.7143, 0.7805], ["Hf", 0.6279, 0.2329, 0.911], ["Al", 0.9121, 0.2542, 0.141], ["O", 0.9818, 0.902, 0.0334], ["O", 0.5403, 0.1174, 0.5234], ["Al", 0.4711, 0.2372, 0.4519], ["Al", 0.1831, 0.6936, 0.2059], ["Hf", 0.3503, 0.7223, 0.9486], ["Hf", 0.8112, 0.8208, 0.7042], ["O", 0.9546, 0.3124, 0.0046], ["Al", 0.0166, 0.9633, 0.1828], ["O", 0.2863, 0.7321, 0.3405], ["O", 0.2733, 0.1346, 0.9254], ["Hf", 0.9028, 0.5455, 0.3084], ["Hf", 0.7249, 0.7409, 0.4165], ["Al", 0.2525, 0.2212, 0.5946], ["O", 0.774, 0.2428, 0.226], ["Hf", 0.241, 0.9205, 0.3273], ["O", 0.8914, 0.7128, 0.3492], ["O", 0.3851, 0.2624, 0.6689], ["O", 0.0875, 0.6415, 0.0811], ["O", 0.4131, 0.8826, 0.8973], ["O", 0.7431, 0.5468, 0.8498], ["O", 0.4844, 0.6025, 0.9102], ["O", 0.4286, 0.4341, 0.1171], ["O", 0.8317, 0.6942, 0.0295], ["O", 0.1331, 0.1259, 0.6485], ["O", 0.3167, 0.7101, 0.1108], ["O", 0.9672, 0.9441, 0.6656], ["O", 0.6392, 0.9888, 0.6794], ["O", 0.9758, 0.1088, 0.8726], ["O", 0.6527, 0.0567, 0.2187], ["Hf", 0.6149, 0.9362, 0.8788], ["O", 0.1014, 0.5754, 0.2903], ["O", 0.6793, 0.3823, 0.0064], ["Hf", 0.8975, 0.5364, 0.7377], ["Hf", 0.9385, 0.0228, 0.4955], ["O", 0.9956, 0.3571, 0.7418], ["O", 0.64, 0.5823, 0.0754], ["O", 0.9123, 0.0925, 0.1225], ["O", 0.3522, 0.905, 0.4787], ["O", 0.0181, 0.1829, 0.4307], ["O", 0.7915, 0.8771, 0.5294], ["O", 0.1408, 0.0598, 0.2443], ["O", 0.8125, 0.9063, 0.8643], ["O", 0.2065, 0.3926, 0.9932], ["O", 0.915, 0.9731, 0.3106], ["O", 0.7769, 0.6453, 0.6273], ["Al", 0.4337, 0.3963, 0.7405], ["Al", 0.6124, 0.2111, 0.192], ["O", 0.1172, 0.9493, 0.4707], ["O", 0.2955, 0.2406, 0.1807], ["O", 0.2912, 0.7675, 0.6485], ["O", 0.8729, 0.1691, 0.6175], ["Al", 0.5372, 0.4763, 0.0126], ["O", 0.183, 0.948, 0.7963], ["Al", 0.6537, 0.9987, 0.5145], ["Al", 0.3345, 0.0166, 0.8447], ["Hf", 0.1649, 0.2212, 0.3111], ["Al", 0.6068, 0.6176, 0.8012], ["O", 0.3886, 0.9574, 0.2308], ["O", 0.3073, 0.1848, 0.4475], ["O", 0.9772, 0.4364, 0.433], ["O", 0.7185, 0.0773, 0.9615], ["Al", 0.0548, 0.0383, 0.7599], ["O", 0.8753, 0.4857, 0.1433], ["O", 0.9632, 0.5306, 0.9192], ["Hf", 0.6433, 0.4984, 0.5409], ["Hf", 0.0601, 0.4597, 0.062], ["O", 0.2891, 0.581, 0.5349]]}, "run_times": ["r²SCAN and HSE06 on the channel's crystal in our DFT code (8 atoms): 41 s on 16 vCPUs (AMD EPYC).", "melt, quench and vibrations of the glass with PET-MAD, 6 runs (110 atoms): 1,183 to 3,055 s each on 4 vCPUs (AMD EPYC, Intel Xeon).", "r²SCAN relaxation of the glass in our DFT code, 6 runs (110 atoms): 103 to 421 s each on 16 vCPUs (AMD EPYC, Intel Xeon).", "levels of the glass in our DFT code, once with HSE06 and twice with dielectric-dependent PBE0, 6 runs (110 atoms): 289 to 497 s each on 16 vCPUs (AMD EPYC).", "melt and quench of the insulator on the channel with PET-MAD, 10 runs (243 atoms): 685 to 2,517 s each on 16 vCPUs (AMD EPYC, Intel Xeon).", "r²SCAN relaxation of the stack in our DFT code, 10 runs (243 atoms): 217 to 329 s each on 16 vCPUs (AMD EPYC)."]}